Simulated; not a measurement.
{"subject": "Segregation of Ta in place of Al to the Σ3 (111)[1-10] symmetric tilt boundary of RhAl (CsCl type)", "series": ["Guests in place of Al at the Σ3 (111)[1-10] symmetric tilt boundary of RhAl (CsCl type), in which the guest changes", "Ta in place of Al at the grain boundaries of RhAl (CsCl type), in which the boundary changes"], "method": "Plane-wave PAW r²SCAN, at a cutoff of 450 eV, with no spin–orbit coupling, zero-point energy or entropy. The periodic cell has 112 sites and one guest for every 0.61 nm² of the boundary, 8.4 Å from its images. Its size is fixed, and its second boundary, whose atoms are held, is 12.4 Å away. The learned potential PET-MAD proposed forms at the boundary from 24 starts. r²SCAN relaxed 2 of those forms, mostly the likeliest to be lowest. The perfect crystal, in a cell of 128 sites, was searched likewise. Throughout, the perfect crystal included, the guest replaces one Al atom. It may prefer another sort of site, which isn't compared here. A guest beside a vacancy wasn't tried, and a large one may lie lower there. Relaxations ran to 0.015 eV/Å, looser than the program's default, on 6 k-points with a Gaussian smearing of 0.25 eV. Each energy is a single point on 39 k-points, at a smearing of 0.15 eV, with a search for lower electronic states, extrapolated to no smearing. In those the program solves a few k-points and interpolates to the rest, which isn't its default, and the search's trials take a coarser mesh. The other cells' meshes are about as dense. The other methods are such single points on r²SCAN's lowest structures, scaled to their own volume of RhAl: PBEsol (360 eV, lengths × 0.9977) and RPBE (360 eV, lengths × 1.0142). Neighbours are an element's atoms up to 1.25 times as far as its nearest. A Bader charge is left out where the program warned that the basins are ill-defined. A segregation energy is a form's energy less that of the guest's lowest form in the perfect crystal, so a negative one means that the boundary binds it. Whether the guest would dissolve or precipitate isn't tested.", "known_errors": "In our tests on 6 cases in conducting compounds, twice the area moved the lowest segregation energy by 0.03 eV on average (3% of the mean size, and at most 0.05 eV), and the change in the work of separation by 0.02 eV on average (2% of the mean size, and at most 0.03 eV). Harder searches on other potentials found a form over 0.05 eV lower, in the bulk or at the boundary, in 1 of 20 random cases, and on the faces in 1 of 20. The wider cells were of NiAl, RuAl and TiN, the searches were in those, ZrN and TaN, and neither had a silicide or an antisite.", "lab_check": "Too few measurements could be compared to pass or fail our segregation energies in conducting compounds. Against the only one, a loosely measured free energy in NiAl, r²SCAN bound the guest too strongly, by 438% of the measured size.", "clean_boundary": {"method": "r²SCAN", "crystal": "CsCl type", "sigma": 3, "disorientation_deg": 60.0, "energy_J_m2": 1.667, "excess_volume_A": 0.4, "work_of_separation_J_m2": 3.26, "roomiest_hole_radius_A": 2.08, "roomiest_hole_radius_in_the_bulk_A": 1.67, "repeat_in_coincidence_cells": 1, "found_by": "A search of 989 trials on interatomic potentials, ranked by the learned PET-MAD, varied the grains' slide, the boundary's number of atoms and its repeat, at the crystal's composition. r²SCAN relaxed the lowest candidates, and this is the lowest of those that ended soundly, or the simplest that ties with it."}, "in_the_perfect_crystal": [{"form": "in place of Al", "r²SCAN": {"site_without_the_guest": {"neighbours": "8 Rh at a mean 2.58 Å and 6 Al at a mean 2.98 Å", "Voronoi_volume_A3": 13.2}, "guest_to_neighbours_A": {"Rh": [2.61, 2.61, 2.61, 2.61, 2.61, 2.61, 2.61, 2.61], "Al": [3.01, 3.01, 3.01, 3.01, 3.01, 3.01]}, "guest_Voronoi_volume_A3": 13.6, "largest_move_of_the_host_A": 0.04, "guest_Bader_charge_e": 1.54}}], "at_the_boundary": [{"form": "in place of Al, 2.7 Å from the plane (the tightest site)", "such_places_per_nm2": 13.02, "r²SCAN": {"site_without_the_guest": {"neighbours": "8 Rh at a mean 2.61 Å and 6 Al at a mean 2.93 Å", "Voronoi_volume_A3": 13.3}, "guest_to_neighbours_A": {"Rh": [2.56, 2.56, 2.56, 2.65, 2.65, 2.65, 2.68, 2.69], "Al": [2.9, 2.9, 2.9, 3.06, 3.06, 3.06]}, "guest_Voronoi_volume_A3": 13.7, "largest_move_of_the_host_A": 0.08, "segregation_energy_eV": -0.43}}, {"form": "in place of Al, 1.2 Å from the plane (the roomiest site)", "such_places_per_nm2": 13.02, "r²SCAN": {"site_without_the_guest": {"neighbours": "4 Al at a mean 2.75 Å and 7 Rh at a mean 2.60 Å", "Voronoi_volume_A3": 13.6}, "guest_to_neighbours_A": {"Al": [2.52, 2.95, 2.96, 2.96], "Rh": [2.57, 2.58, 2.58, 2.59, 2.68, 2.68, 2.68]}, "guest_Voronoi_volume_A3": 14.3, "largest_move_of_the_host_A": 0.17, "segregation_energy_eV": -0.08}}], "lowest_form": {"segregation_energy_eV": {"r²SCAN": -0.43, "PBEsol": -0.41, "RPBE": -0.4}, "agreement": "The methods agree on the sign. In r²SCAN, PBEsol and RPBE the boundary binds the guest. They span 0.03 eV, or 7% of the largest."}, "cohesion": {"method": "The cell is parted at a weak cut, though not the weakest, by 13 Å of vacuum, with a dipole correction, and relaxed. The change in the work of separation is the guest's energy on the faces less that in its lowest form at the boundary (Rice and Wang's measure), so a positive one strengthens it and a negative one embrittles it. This is ideal brittle parting, with no plasticity, and it matters only as far as the guest gathers there. r²SCAN relaxed 3 of the potential's forms on the faces.", "lab_check": "Too few measurements could be compared to pass or fail our changes to cohesion in conducting compounds. r²SCAN had the right sign for 0 of 2 guests that mechanical tests find to strengthen NiAl's boundaries, or for 2 of 2 with the guest left where the cut finds it. No other compound was checked.", "doubts": ["Some of these results are doubtful; see the notes after them."], "with_the_guest_in_its_lowest_form_on_or_just_under_either_face": {"form": "in place of Al, 1.4 Å beneath the outermost plane of a face that ends in Al", "r²SCAN": {"site_without_the_guest": {"neighbours": "7 Rh at a mean 2.61 Å and 6 Al at a mean 2.96 Å", "Voronoi_volume_A3": 14.9}, "guest_to_neighbours_A": {"Rh": [2.53, 2.53, 2.53, 2.71, 2.71, 2.71, 2.82], "Al": [2.88, 2.88, 2.88, 3.13, 3.13, 3.13]}, "guest_Voronoi_volume_A3": 16.0, "largest_move_of_the_host_A": 0.1, "guest_Bader_charge_e": 1.41, "change_in_work_function_eV": -0.14, "segregation_energy_eV": -1.44}, "change_in_work_of_separation_eV_per_guest": {"r²SCAN": -1.01, "PBEsol": -0.92, "RPBE": -0.8}, "at_this_coverage": {"r²SCAN": {"J_m2": -0.26, "percent_of_the_clean_work": -8.1}}, "agreement": "The methods agree on the sign. In r²SCAN, PBEsol and RPBE it lowers the work of this parting, which may not be the easiest. They span 0.21 eV, or 21% of the largest."}, "with_the_guest_left_where_that_cut_finds_it": "the same form", "notes_on_the_results": {"doubts": ["So its faces are metastable, and the value of a guest that disturbs them is unsure by up to about 0.3 eV."]}}, "structure": {"about": "The lowest form at the boundary, relaxed in r²SCAN, in Å, from the guest outwards. The boundary is normal to z.", "cell": [[8.425, 0.0, 0.0], [4.212, 7.296, 0.0], [0.0, 0.0, 24.867]], "atoms": "Ta 0.00 0.00 0.00; Rh 0.00 2.45 0.74; Rh 2.12 -1.23 0.74; Rh -2.12 -1.23 0.75; Rh -2.12 1.22 -1.01; Rh 2.12 1.22 -1.01; Rh 0.00 -2.45 -1.01; Rh 0.00 0.00 2.68; Rh 0.00 0.00 -2.69; Al 2.16 1.25 1.48; Al -2.16 1.25 1.48; Al 0.00 -2.50 1.48; Al -2.12 -1.22 -1.83; Al 2.12 -1.22 -1.83; Al 0.00 2.45 -1.83; Al -2.11 -3.65 -0.04; Al -4.21 -0.01 -0.04; Al 0.00 -2.43 -3.56; Al -2.11 1.22 -3.56; Al 2.11 1.22 -3.56; Al 2.11 1.21 3.93; Al -2.11 1.21 3.93; Al 0.00 -2.44 3.93; Rh 4.21 2.43 0.69; Rh -4.21 -2.43 -1.00; Rh -2.10 -3.65 2.69; Rh 2.10 -3.65 2.69; Rh 4.21 0.00 2.69; Rh -2.10 -3.65 -2.70; Rh 2.10 -3.65 -2.70; Rh 4.21 0.00 -2.70; Rh -2.10 -1.21 -4.41; Rh 2.11 -1.21 -4.41; Rh 0.00 2.43 -4.41; Al -4.21 -2.43 1.48; Al 4.21 2.43 -1.85; Rh 0.00 2.42 4.63; Rh -2.10 -1.22 4.63; Rh 2.10 -1.22 4.63; Al 0.00 0.00 -5.30; Al 0.00 0.00 5.43; Al -4.21 -2.43 -3.55; Al -4.21 -2.44 3.92; Rh 0.00 -2.43 -6.09; Rh -2.11 1.22 -6.09; Rh 2.11 1.22 -6.09; Rh 4.21 2.43 -4.41; Rh 4.21 2.43 4.64; Al -2.11 -3.64 -5.29; Al 2.11 -3.64 -5.29; Al 4.21 0.00 -5.29; Rh 2.11 1.21 6.37; Rh -2.11 1.21 6.37; Rh 0.00 -2.43 6.37; Al 2.10 3.65 5.40; Al -2.11 3.65 5.40; Al -4.21 0.00 5.40; Al -6.31 -3.65 -0.04; Al -2.11 -1.21 -7.06; Al 2.11 -1.21 -7.06; Al 0.00 2.44 -7.06; Al 0.00 2.43 7.17; Al -2.11 -1.22 7.17; Al 2.11 -1.22 7.17; Rh -4.21 -2.43 -6.09; Rh 0.00 0.00 -7.83; Rh -4.21 -2.43 6.37; Rh 0.00 0.00 8.05; Al 4.21 2.44 -7.06; Al 4.21 2.43 7.17; Al 0.00 -2.43 -8.54; Al 2.11 1.22 -8.54; Al -2.11 1.22 -8.54; Rh -2.11 -3.64 -7.83; Rh 2.11 -3.64 -7.83; Rh 4.21 0.00 -7.83; Rh -2.11 3.65 8.04; Rh 2.11 3.65 8.04; Rh -4.21 0.00 8.04; Al -2.11 1.22 8.90; Al 2.11 1.22 8.90; Al 0.00 -2.43 8.90; Al -4.21 -2.43 -8.54; Rh -2.11 -1.21 9.76; Rh 2.11 -1.21 9.76; Rh 0.00 2.43 9.76; Rh 2.11 -1.21 -9.76; Rh -2.11 -1.21 -9.76; Rh 0.00 2.44 -9.76; Al -4.21 -2.43 8.90; Al 0.00 0.00 10.64; Rh 4.21 2.43 9.76; Rh 4.21 2.44 -9.76; Al 0.00 -2.43 -10.98; Al 2.11 1.22 -10.98; Al -2.11 1.22 -10.98; Al -2.11 -3.65 10.63; Al 2.11 -3.65 10.63; Al 4.21 0.00 10.63; Rh 0.00 -2.43 11.43; Rh -2.11 1.22 11.43; Rh 2.11 1.22 11.43; Rh 0.00 0.00 -11.70; Al -4.21 -2.43 -10.98; Rh -4.21 -2.43 11.43; Rh -2.11 -3.64 -11.70; Rh 2.11 -3.64 -11.70; Rh 4.21 0.00 -11.70; Al -2.11 -1.21 12.40; Al 2.11 -1.21 12.40; Al 0.00 2.44 12.40; Al 4.21 2.44 12.40"}, "run_times": ["relaxations with the learned potential PET-MAD, which propose the guest's sites, 3 runs (112 to 128 atoms): 55 to 93 s each on 16 vCPUs (AMD EPYC, Intel Xeon).", "r²SCAN relaxation, 11 runs (112 to 128 atoms): 104 to 769 s each on 8 vCPUs (AMD EPYC, Intel Xeon).", "r²SCAN single point, with a search for lower electronic states, in the DFT code, 2 runs (112 to 128 atoms): 32 to 39 s each on one H100.", "r²SCAN single point, with a search for lower electronic states, in the DFT code (128 atoms): 251 s on 16 vCPUs (AMD EPYC).", "PBEsol stresses of the perfect crystal, for its lattice, in the DFT code (2 atoms): 10 s on 16 vCPUs (AMD EPYC).", "PBEsol single point, with a search for lower electronic states, in the DFT code (128 atoms): 136 s on 16 vCPUs (AMD EPYC 9755).", "PBEsol single point, with a search for lower electronic states, in the DFT code (128 atoms): 21 s on one H100.", "RPBE stresses of the perfect crystal, for its lattice, in the DFT code (2 atoms): 8 s on 16 vCPUs (AMD EPYC).", "RPBE single point, with a search for lower electronic states, in the DFT code (128 atoms): 235 s on 16 vCPUs (Intel Xeon).", "RPBE single point, with a search for lower electronic states, in the DFT code (128 atoms): 17 s on one H200.", "r²SCAN single point, with a search for lower electronic states, in the DFT code, 3 runs (112 atoms): 575 to 775 s each on 8 vCPUs (AMD EPYC, Intel Xeon).", "PBEsol single point, with a search for lower electronic states, in the DFT code, 4 runs (112 atoms): 294 to 844 s each on 8 vCPUs (AMD EPYC, Intel Xeon).", "RPBE single point, with a search for lower electronic states, in the DFT code, 4 runs (112 atoms): 403 to 572 s each on 8 vCPUs (AMD EPYC, Intel Xeon).", "r²SCAN single point, with a search for lower electronic states, in the DFT code (112 atoms): 47 s on one H200."]}